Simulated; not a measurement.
{"material": "Nb₃Ge on 3C-SiC(110)", "family": "contacts to silicon carbide", "design": {"semiconductor": "3C-SiC", "face": "(110)", "contact": "Nb3Ge"}, "name": "Nb₃Ge on 3C-SiC(110)", "semiconductor": "3C-SiC", "semiconductor_face": "(110)", "contact": "Nb3Ge", "contact_structure": "A15", "contact_space_group": "Pm-3n", "spin": "none, so any magnetic order is left out", "terminating_element": null, "segregated_element": null, "method": "Periodic cells of alternating semiconductor and contact, each with two interfaces and its own orientation of the contact, which takes the strain. The learned potential PET-MAD chose each cell's endings and arrangement. Our DFT code then relaxed all but the semiconductor's middle in r²SCAN (PAW, 480 eV). A barrier joins r²SCAN's Fermi level to the bulk's HSE06 band edges through the electrostatic potential in that middle, with spin–orbit coupling in the valence edge. It and the interface energy are means of the cell's two interfaces. The interface energy is against the bulk semiconductor and the strained contact, whose strain energy is the learned potential's, at the chemical potentials given, which are in the middle of any range that is left free, and against the pure element for any added atoms. That with no reservoir has each cell at the potentials that favour it least, of those that the two crystals allow. A relaxation has settled once its forces are under 0.12 eV/Å and the next step promises under 0.03 eV, or once they are under 0.35 eV/Å and two steps have gained under 0.03 eV.", "check_against_measurements": {"summary": "This method failed its comparison with measurements on such contacts. Against 8 published barriers of cleanly laid or reacted contacts on bare 6H-SiC, it was 0.39 eV off (root mean square), and 0.18 eV too high on average. Seven more, on oxygen-covered 3C-SiC, were 0.71 eV too low. Over all 15, the difference between two contacts was 0.51 eV off, which is worse than the 0.41 eV of predicting none, and had the right sign in only 12 of 23 pairs that differ by 0.2 eV or more. Most compounds, and interface energies, are unchecked. The calculated gaps are 0.11 to 0.14 eV under the measured ones in Hara's thesis (Kyoto University). So these values are this method's, and aren't known to be a real contact's.", "properties": {}}, "notes": ["with one cell, the barrier is that of the arrangement found, and another search could give a different one", "every interface is clean and at 0 K; the search lets the outer 3 to 4 Å of each crystal mix, which for a reactive metal can take up most or all of the contact, as that may be only 11 Å thick", "the search is short and can miss the lowest arrangement, and the barriers have no image lowering or band bending", "the k-mesh is shifted to leave out the zone's centre, so states at a band's very edge aren't sampled; a negative barrier means that the Fermi level lies in the band, and its size is rough", "VASP supplied the band edges' small steps from the k-mesh to the true extrema, and the spin–orbit shift"], "electron_barrier_eV": 0.3, "hole_barrier_eV": 1.92, "hse06_band_gap_eV": 2.22, "interface_energy_J_per_m2": 1.62, "interface_energy_with_no_reservoir_J_per_m2": 1.84, "values_are": "means over the cells", "cells_without_a_result": 0, "barrier_standard_error_eV": 0.27, "barrier_standard_error_is": "from the 0.27 eV by which such a contact's cells usually scatter", "chemical_potentials_against_the_elements_eV": {"Si": -0.36, "C": -0.36, "Nb": -0.22, "Ge": -0.67}, "cells": [{"contact_face": "(110)", "contact_strains_percent": [3.6, 3.6], "area_angstrom2": 40.2, "formula": "C44Ge6Nb23Si44", "electron_barrier_eV": 0.3, "hole_barrier_eV": 1.92, "interface_energy_J_per_m2": 1.62, "rough_electron_barriers_at_the_semiconductors_upper_and_lower_faces_from_the_field_in_its_middle_eV": [0.44, 0.16], "k_mesh": [6, 4, 1], "largest_force_eV_per_angstrom": 0.057, "relaxation_settled": true, "thickest_mixed_layer_angstrom": 0.0, "contact_atoms": 29, "contact_atoms_over_3.6_angstrom_from_the_semiconductors": 18, "structure_from_the_learned_potential": {"lattice_angstrom": [[3.079, 4.354, 0.0], [-6.157, 4.354, 0.0], [1.526, -4.3, 35.504]], "species": ["Nb", "Nb", "Ge", "Ge", "Nb", "Nb", "Nb", "Nb", "Nb", "C", "Si", "Si", "C", "Si", "C", "C", "Si", "Si", "Si", "C", "C", "C", "Si", "C", "C", "Si", "Si", "Si", "C", "Si", "C", "Si", "C", "Si", "C", "Si", "C", "Si", "C", "Si", "C", "Si", "C", "Si", "C", "Si", "C", "Si", "C", "Si", "C", "Si", "C", "Si", "C", "Si", "C", "Si", "C", "Si", "C", "Si", "C", "Si", "C", "Si", "C", "Si", "C", "Si", "C", "Si", "C", "Si", "C", "Si", "C", "Si", "Si", "C", "C", "Si", "C", "C", "C", "Si", "Si", "C", "Si", "Si", "Si", "C", "C", "Si", "C", "Si", "C", "Nb", "Nb", "Nb", "Nb", "Nb", "Nb", "Ge", "Ge", "Nb", "Nb", "Nb", "Nb", "Nb", "Nb", "Ge", "Ge", "Nb", "Nb", "Nb", "Nb"], "cartesian_positions_angstrom": [[-3.182, 8.217, -14.317], [-3.008, 4.974, -14.287], [0.725, 2.254, -13.529], [-0.693, 6.548, -13.44], [-1.544, 3.935, -12.355], [1.447, 4.918, -12.312], [-4.641, 4.378, -12.021], [-3.028, 6.526, -11.734], [0.122, 2.331, -10.911], [-1.654, 5.523, -10.073], [-0.036, 4.656, -10.041], [-3.029, 4.278, -9.988], [-1.481, 1.153, -9.984], [-3.186, 8.541, -9.989], [-4.584, 5.395, -9.966], [0.013, 3.284, -8.565], [-1.565, 6.525, -8.498], [-1.543, 2.204, -8.452], [-4.596, 6.508, -8.442], [-3.089, 3.227, -8.445], [-3.088, 7.593, -8.393], [-1.541, 5.428, -6.954], [0.006, 4.36, -6.963], [-1.53, 1.094, -6.935], [-4.627, 5.435, -6.913], [-3.083, 4.345, -6.92], [-0.003, 0.002, -6.894], [-1.538, 6.52, -5.392], [-3.082, 3.262, -5.389], [-4.618, 6.532, -5.377], [-3.078, 7.613, -5.38], [-1.542, 2.18, -5.384], [0.002, 3.27, -5.416], [-3.079, 4.354, -3.848], [-1.539, 5.442, -3.848], [-6.157, 4.354, -3.848], [-4.618, 5.442, -3.848], [0.0, 4.354, -3.848], [-1.539, 1.088, -3.848], [-1.539, 6.531, -2.309], [-3.079, 3.265, -2.309], [-4.618, 6.531, -2.309], [-3.079, 7.619, -2.309], [-1.539, 2.177, -2.309], [0.0, 3.265, -2.309], [-3.079, 4.354, -0.77], [-1.539, 5.442, -0.77], [-6.157, 4.354, -0.77], [-4.618, 5.442, -0.77], [0.0, 4.354, -0.77], [-1.539, 1.088, -0.77], [-1.539, 6.531, 0.77], [-3.079, 3.265, 0.77], [-4.618, 6.531, 0.77], [-3.079, 7.619, 0.77], [-1.539, 2.177, 0.77], [0.0, 3.265, 0.77], [-3.079, 4.354, 2.309], [-1.539, 5.442, 2.309], [-6.157, 4.354, 2.309], [-4.618, 5.442, 2.309], [0.0, 4.354, 2.309], [-1.539, 1.088, 2.309], [-1.539, 6.531, 3.848], [-3.079, 3.265, 3.848], [-4.618, 6.531, 3.848], [-3.079, 7.619, 3.848], [-1.539, 2.177, 3.848], [0.0, 3.265, 3.848], [-3.079, 4.352, 5.394], [-1.539, 5.438, 5.391], [-6.156, 4.355, 5.378], [-4.617, 5.442, 5.385], [-0.0, 4.348, 5.397], [-1.54, 1.087, 5.391], [1.543, 2.18, 6.917], [-3.074, 7.619, 6.914], [-1.539, 6.523, 6.927], [-1.543, 2.174, 6.93], [-0.002, 3.262, 6.947], [-3.079, 3.259, 6.947], [0.0, 0.021, 8.426], [-4.601, 5.427, 8.447], [1.522, 5.423, 8.465], [-1.539, 5.435, 8.48], [-3.08, 4.34, 8.492], [-0.003, 4.326, 8.53], [-3.086, 7.663, 9.947], [-4.582, 6.535, 9.958], [-1.526, 2.164, 9.978], [-1.586, 6.568, 9.979], [0.01, 3.196, 10.011], [-3.038, 3.278, 10.087], [3.01, 4.333, 11.532], [-4.529, 5.573, 11.577], [-2.707, 4.571, 11.604], [-1.433, 1.252, 11.633], [0.082, 2.813, 12.2], [-0.357, 6.264, 12.212], [-3.179, 6.687, 13.375], [-4.616, 4.45, 13.498], [1.459, 5.083, 13.88], [-1.582, 3.988, 13.989], [0.64, 2.347, 14.996], [-0.765, 6.582, 14.985], [-3.186, 8.282, 15.845], [-3.094, 5.046, 15.874], [-0.047, 4.493, 16.708], [-1.589, 2.305, 16.716], [-4.678, 6.11, 17.672], [-1.591, 7.21, 17.66], [-2.354, 4.476, 18.521], [2.26, 4.476, 18.517], [-0.047, 6.093, 19.384], [-0.045, 2.854, 19.408], [-3.138, 6.65, 20.326], [-4.674, 4.478, 20.349]]}, "structure_relaxed_in_r2scan": {"lattice_angstrom": [[3.079, 4.354, 0.0], [-6.157, 4.354, 0.0], [1.527, -4.231, 35.45]], "species": ["Nb", "Nb", "Ge", "Ge", "Nb", "Nb", "Nb", "Nb", "Nb", "C", "Si", "Si", "C", "Si", "C", "C", "Si", "Si", "Si", "C", "C", "C", "Si", "C", "C", "Si", "Si", "Si", "C", "Si", "C", "Si", "C", "Si", "C", "Si", "C", "Si", "C", "Si", "C", "Si", "C", "Si", "C", "Si", "C", "Si", "C", "Si", "C", "Si", "C", "Si", "C", "Si", "C", "Si", "C", "Si", "C", "Si", "C", "Si", "C", "Si", "C", "Si", "C", "Si", "C", "Si", "C", "Si", "C", "Si", "C", "Si", "Si", "C", "C", "Si", "C", "C", "C", "Si", "Si", "C", "Si", "Si", "Si", "C", "C", "Si", "C", "Si", "C", "Nb", "Nb", "Nb", "Nb", "Nb", "Nb", "Ge", "Ge", "Nb", "Nb", "Nb", "Nb", "Nb", "Nb", "Ge", "Ge", "Nb", "Nb", "Nb", "Nb"], "cartesian_positions_angstrom": [[-3.187, 8.151, -14.286], [-3.055, 4.894, -14.298], [0.682, 2.209, -13.528], [-0.734, 6.489, -13.484], [-1.541, 3.834, -12.386], [1.457, 4.901, -12.335], [-4.613, 4.365, -11.999], [-3.058, 6.483, -11.758], [0.131, 2.313, -10.869], [-1.662, 5.565, -10.054], [-0.074, 4.656, -10.075], [-2.992, 4.271, -9.996], [-1.507, 1.144, -10.004], [-3.219, 8.511, -10.028], [-4.561, 5.391, -9.965], [0.014, 3.289, -8.566], [-1.564, 6.544, -8.486], [-1.545, 2.199, -8.466], [-4.589, 6.504, -8.443], [-3.083, 3.239, -8.439], [-3.093, 7.609, -8.396], [-1.537, 5.436, -6.945], [0.008, 4.361, -6.967], [-1.53, 1.098, -6.935], [-4.626, 5.437, -6.909], [-3.078, 4.351, -6.923], [-0.005, 0.006, -6.899], [-1.536, 6.524, -5.392], [-3.08, 3.265, -5.385], [-4.617, 6.534, -5.38], [-3.077, 7.615, -5.378], [-1.541, 2.182, -5.388], [0.002, 3.27, -5.412], [-3.079, 4.354, -3.848], [-1.539, 5.442, -3.848], [-6.157, 4.354, -3.848], [-4.618, 5.442, -3.848], [0.0, 4.354, -3.848], [-1.539, 1.088, -3.848], [-1.539, 6.531, -2.309], [-3.079, 3.265, -2.309], [-4.618, 6.531, -2.309], [-3.079, 7.619, -2.309], [-1.539, 2.177, -2.309], [0.0, 3.265, -2.309], [-3.079, 4.354, -0.77], [-1.539, 5.442, -0.77], [-6.157, 4.354, -0.77], [-4.618, 5.442, -0.77], [0.0, 4.354, -0.77], [-1.539, 1.088, -0.77], [-1.539, 6.531, 0.77], [-3.079, 3.265, 0.77], [-4.618, 6.531, 0.77], [-3.079, 7.619, 0.77], [-1.539, 2.177, 0.77], [0.0, 3.265, 0.77], [-3.079, 4.354, 2.309], [-1.539, 5.442, 2.309], [-6.157, 4.354, 2.309], [-4.618, 5.442, 2.309], [0.0, 4.354, 2.309], [-1.539, 1.088, 2.309], [-1.539, 6.531, 3.848], [-3.079, 3.265, 3.848], [-4.618, 6.531, 3.848], [-3.079, 7.619, 3.848], [-1.539, 2.177, 3.848], [0.0, 3.265, 3.848], [-3.078, 4.354, 5.396], [-1.537, 5.44, 5.391], [-6.155, 4.357, 5.379], [-4.616, 5.444, 5.384], [0.001, 4.349, 5.4], [-1.54, 1.088, 5.389], [1.546, 2.184, 6.918], [-3.072, 7.624, 6.909], [-1.538, 6.528, 6.93], [-1.54, 2.175, 6.931], [-0.002, 3.264, 6.946], [-3.076, 3.261, 6.947], [0.004, 0.03, 8.423], [-4.592, 5.431, 8.444], [1.522, 5.43, 8.462], [-1.536, 5.441, 8.484], [-3.072, 4.345, 8.494], [-0.001, 4.33, 8.533], [-3.082, 7.673, 9.931], [-4.581, 6.544, 9.953], [-1.51, 2.162, 9.983], [-1.583, 6.578, 9.987], [0.017, 3.19, 9.996], [-3.036, 3.287, 10.102], [3.027, 4.287, 11.55], [-4.479, 5.583, 11.573], [-2.745, 4.569, 11.619], [-1.421, 1.198, 11.61], [0.089, 2.736, 12.22], [-0.3, 6.246, 12.194], [-3.196, 6.681, 13.403], [-4.642, 4.466, 13.517], [1.45, 5.072, 13.912], [-1.574, 4.006, 13.982], [0.607, 2.361, 14.993], [-0.77, 6.606, 15.008], [-3.214, 8.288, 15.829], [-3.129, 5.028, 15.878], [-0.078, 4.496, 16.736], [-1.614, 2.317, 16.738], [-4.694, 6.128, 17.658], [-1.598, 7.235, 17.65], [-2.366, 4.49, 18.504], [2.251, 4.49, 18.496], [-0.064, 6.111, 19.337], [-0.065, 2.875, 19.352], [-3.141, 6.662, 20.26], [-4.676, 4.483, 20.254]]}}], "notes_on_the_results": {"notes": ["the search could add or remove atoms at the chemical potentials given, as if from a reservoir, and the interface energy includes what that gained; had the two crystals been their only source, with pure elements left over, the same cells would give 1.84 J/m², or less if those elements reacted in turn"]}, "run_times": ["structure search with the learned potential PET-MAD (117 atoms): 455 s on 16 vCPUs (Intel Xeon).", "r²SCAN relaxation in our DFT code (117 atoms): 110 s on 16 vCPUs (AMD EPYC).", "r²SCAN single point in our DFT code (117 atoms): 263 s on 16 vCPUs (AMD EPYC)."]}